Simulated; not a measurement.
{"formula": "Bi2Te3", "space_group": "C2/m", "property": "point defect", "of": {"defect": "Zr on Bi's site", "site": ["Bi", "4i", 0.2319, 0, 0.6937]}, "method": {"name": "HSE06 supercell at one k-point, with the atoms held where r²SCAN+rVV10 left them after a search in PBEsol, and corrected for its size", "program": "VASP 6.6.1, with our DFT code for the band gap and the permittivities, and pydefect 0.10.1 for the correction", "known_error": "Twenty donors' levels were 0.13 eV from measured ones on average, but the eight deeper than 0.1 eV were 0.3 off and the worst 1.2."}, "notes": ["Charges from +1 to −3 were calculated, in a supercell of 50 atoms whose images lie 10.2 Å apart. There, at one mean-value k-point, away from Γ, VASP relaxed 19 defect structures with PBEsol, and then, with r²SCAN+rVV10, the best at each charge that the defect held. A relaxation stops, often at its first step in the second functional, once it is predicted to gain under 4 meV more in the first or 8 meV in the second, and that gain is counted. One that runs out of steps may have up to 50 meV left. The size correction (after Kumagai and Oba) uses a static permittivity of 20 to 104 by axis, from our DFT code's perturbation theory with r²SCAN. That functional gives this crystal a direct gap of only 0.52 eV, so the permittivity is a rough one, from a coarse k-mesh that avoids the points of high symmetry. Of two sites it is on the one that is lowest at a charge of +1, by 0.55 eV in PBEsol. Its other charges were started only there, and on another site its levels may differ.", "A shallow level's depth isn't the hybrid's own, since the model takes its mass and permittivity from the study in r²SCAN.", "The remaining notes are on the crystal's structure and ground state.", "Without spin–orbit coupling, the gap in r²SCAN+rVV10 of a compound of Pb, Bi or Po can be far wider than the real one, as it is in PbTe and Bi₂Te₃.", "With spin–orbit coupling a gap in r²SCAN+rVV10 is usually too narrow, so it needn't be nearer the real one than the gap without."], "caution": "Some of these results are doubtful; see the notes after them.", "structure": {"cell": {"a": 15.743, "b": 4.322, "c": 10.221, "beta": 94.42}, "sites": [["Bi", "4i", 0.0225, 0, 0.2891], ["Bi", "4i", 0.2319, 0, 0.6937], ["Te", "4i", 0.1737, 0, 0.1364], ["Te", "4i", 0.3641, 0, 0.5049], ["Te", "4i", 0.4288, 0, 0.1387]], "relaxed_in": "r²SCAN+rVV10", "starting_structure": "a calculated one from the Materials Cloud three-dimensional crystals database, as copied in the data set Massive Atomic Diversity"}, "values": {"host_band_gap_eV": 0.54, "stable_charges": [1, 0], "transition_levels": [{"charges": "+1/0", "above_valence_band_eV": 0.54, "below_conduction_band_eV": 0.0, "kind": "shallow donor"}]}, "ground_state": {"method": "r²SCAN+rVV10", "program": "our DFT code", "energy_above_hull_meV_per_atom": 66, "magnetic_order": "none"}, "notes_on_the_results": {"notes": ["VASP then ran HSE06 on three of the defect's structures and on the perfect cell, with the atoms held. Those are the states that were stable in r²SCAN or might become so, and the hybrid hasn't tested any other charge. The valence-band top is the perfect cell's highest level, moved by r²SCAN's step from its k-point to the true top, and the gap of 0.5 eV is HSE06's by our DFT code. Spin–orbit coupling is left out, and may narrow that gap by up to about 1 eV.", "As the Fermi level rises through the gap, the defect's charge goes from +1 to 0. (+1/0) is shallow: no deeper state of its electron was found, and a hydrogen-like model with a calculated band mass of 0.15 free-electron masses binds it by under 0.01 eV. No negative state was found to be stable in the gap (though the crossing (+1/−1) lies only 0.21 eV inside the conduction band).", "Counting from the valence-band top, the study from r²SCAN+rVV10's energies, in the same gap, has (+1/0) shallow, under 0.01 eV from the conduction-band bottom by a hydrogen-like model.", "At a charge of +1, it has 7 Te at 2.95 to 3.13 Å, where Bi had 5 Te at 2.95 to 3.26 Å, and lies 0.4 Å off the site.", "At a charge of −3 at least one starting structure didn't settle, or rearranged the whole cell, and is left out. Where Zr has a partly filled d or f shell, its levels are less sure, since its structures and spins are r²SCAN's, and a hybrid too can misplace such a shell.", "Places off the site weren't searched at a charge of +1, and so small an ion may lie lower at one. Only the nearest neighbours are listed, so longer bonds may be left out.", "The remaining notes are on the crystal's structure and ground state.", "The crystal lies 66 meV per atom above another structure of this formula, a measured one (COD 9012064) in space group R-3m."]}, "run_times": {"this_property": ["Our DFT code, r²SCAN single point, 2 runs (10 atoms): 9 s (36 k-points) and 16 s (120 k-points) on 4 vCPUs (AMD EPYC).", "Our DFT code, r²SCAN single point with band energies, 3 runs (10 atoms, 81 k-points): from 9 s (bands at 47 k-points) to 14 s (bands at 132 k-points) on 16 vCPUs, summing to 35 s.", "Our DFT code, r²SCAN single point with band energies, 2 runs (10 atoms): 14 s (60 k-points, bands at 4 k-points) and 16 s (81 k-points, bands at 20 k-points) on 4 vCPUs (AMD EPYC).", "Our DFT code, HSE06 single point with band energies (10 atoms, 60 k-points, bands at 8 k-points): 5.0 min on 16 vCPUs (Intel Xeon).", "Our DFT code, r²SCAN DFPT permittivity and Born charges with their ground state (10 atoms, 30 k-points): 2.4 min on 16 vCPUs (AMD EPYC).", "Our DFT code, r²SCAN DFPT Γ-point phonons with their ground state (10 atoms, 30 k-points): 7.5 min on 16 vCPUs (AMD EPYC).", "pydefect, finite-size charge corrections, 23 runs: 2 to 3 s each on 4 vCPUs, summing to 54 s.", "Its runs, timed or not, include those on the perfect crystal, and the semilocal search for the defect's structures."]}}